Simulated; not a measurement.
{"formula": "Ga2SnGeS6", "space_group": "Fdd2", "property": "an insulator's optical gap, which is its quasiparticle gap less the exciton's binding", "method": {"name": "G₀W₀ with the Wannier–Mott model, starting from the crystal as relaxed in r²SCAN+rVV10", "program": "dft", "as_run": ["Optical gap by G₀W₀, with the Wannier–Mott model in place of the Bethe–Salpeter equation, in the DFT code, from r²SCAN's states on its structure from r²SCAN+rVV10. Spin–orbit coupling, phonons and the ions' screening are left out."], "by_quantity": ["optical gap: G₀W₀ and the Wannier–Mott model, for the lowest exciton, which may be dark or indirect; with the binding by the Wannier–Mott model"], "in_general": "The lowest singlet exciton's binding energy is taken off G₀W₀'s gap from r²SCAN, which copper can make 1 eV too low. Spin–orbit coupling, phonons and the ions' screening are left out. The result missed 45 measured optical gaps above 3 eV by 0.4 eV on average, against HSE06's 0.8. It was 0.3 eV too high in d⁰ and f⁰ oxides under 5 eV, probably partly because our basis is incomplete, and averaged 0.3 too low above 5 eV. The DFT code calculates the quasiparticle levels and solves the equation. Our own scripts extrapolate both in k-points and basis, subtract the binding from the gap, and use the Wannier–Mott formula for an exciton that is too wide.", "caveats": ["No parameter was fitted to measurement, but r²SCAN is G₀W₀'s usual start here because it came nearest to measured gaps in tests, which may have included this crystal."]}, "notes": ["Optical gap by G₀W₀, with the Wannier–Mott model in place of the Bethe–Salpeter equation, in the DFT code, from r²SCAN's states on its structure from r²SCAN+rVV10. Spin–orbit coupling, phonons and the ions' screening are left out."], "caution": "Some of these results are doubtful; see the notes after them.", "values": {"optical_gap_by_G₀W₀_and_the_Wannier–Mott_model_in_eV": "2.42 (with the binding by the Wannier–Mott model)", "energy_of_the_lowest_direct_exciton_by_G₀W₀_and_the_Wannier–Mott_model_in_eV": 2.42, "excess_of_the_least_direct_gap_over_the_band_gap_by_G₀W₀_before_the_exciton_in_eV": 0, "binding_energy_of_the_exciton_that_the_optical_gap_counts_in_eV": "0.14 (by the Wannier–Mott model)", "band_gap_by_G₀W₀_before_the_exciton_in_eV": 2.56, "is_found_to_have_a_dark_or_weak_lowest_exciton_with_no_bright_line_within_0.4_eV_(counted_as_no_if_its_brightness_isn't_calculated)": false}, "structure": {"cell": {"a": 7.167, "b": 45.27, "c": 11.646}, "sites": [["Ga", "16b", 0.0075, 0.1844, 0], ["Ga", "16b", 0.0268, 0.1336, 0.2306], ["Sn", "16b", 0.04, 0.3256, 0.0976], ["Ge", "8a", 0, 0, 0.3129], ["Ge", "8a", 0, 0, 0.8022], ["S", "16b", -0.0021, 0.0397, 0.2031], ["S", "16b", 0.0135, 0.3695, 0.924], ["S", "16b", -0.0049, 0.1441, 0.8933], ["S", "16b", 0.0074, 0.2544, 0.1773], ["S", "16b", 0.0172, 0.0392, 0.6861], ["S", "16b", 0.0923, 0.1809, 0.1857]], "relaxed_in": "r²SCAN+rVV10", "starting_structure": "a calculated one from the Materials Project"}, "notes_on_the_results": {"notes": ["Band gap by G₀W₀: 2.56 eV, direct, at Γ. Other k-points, in another valley or along a flat band, lie so near an edge in energy that whether the gap is direct is too close to tell. Taken at face value, the valence band is 0.02 eV lower at a point near k = (0.29, 0, 0) than at Γ, and the conduction band is 0.04 eV higher at a point near k = (0, 0, 0.5) than at Γ. Here k is in the reciprocal axes of the conventional cell.", "The equation wasn't solved. No two k-meshes that hold its band edges are both fine enough and within our limit on their size. The Wannier–Mott model stands in, with r²SCAN's masses and an electronic permittivity of 6.18 by perturbation theory. It gives a binding energy of 0.14 eV. These bands suit that model poorly, so the value is rough. The exciton's brightness isn't calculated.", "Optical gap: 2.42 eV, with a numerical error of about 0.09 eV.", "Spin–orbit coupling changes r²SCAN's gap by under 0.02 eV, which isn't included."], "on_the_method": {"caveats": ["The equation wasn't solved. No two k-meshes that hold its band edges are both fine enough and within our limit on their size. The Wannier–Mott model stands in, with r²SCAN's masses and an electronic permittivity of 6.18 by perturbation theory. It gives a binding energy of 0.14 eV. These bands suit that model poorly, so the value is rough."], "uncertainty_of_the_calculation": {"optical gap": "0.09 eV"}}}, "run_times": {"this_calculation": ["G₀W₀@r²SCAN quasiparticle energies with their ground state, 3 runs (40 atoms): from 57 s (2 k-points, 2,325 bands, 100 eV screening cutoff) to 4.9 min (2 k-points, 2,536 bands, 105 eV screening cutoff) on 16 vCPUs, summing to 7.2 min.", "G₀W₀@r²SCAN quasiparticle energies with their ground state, 3 runs (40 atoms): from 3.5 min (9 k-points, 2,325 bands, 100 eV screening cutoff) to 17 min (2 k-points, 9,220 bands, 260 eV screening cutoff) on 60 vCPUs (AMD EPYC), summing to 25 min.", "r²SCAN+rVV10 single point with band energies (40 atoms, 15 k-points, bands at 3 k-points): 23 s on 16 vCPUs (Intel Xeon).", "r²SCAN single point (40 atoms, 15 k-points): 49 s on 4 vCPUs (Intel Xeon).", "r²SCAN single point (40 atoms, 45 k-points): 22 s on 16 vCPUs (AMD EPYC).", "r²SCAN single point with band energies, 5 runs (40 atoms): from 16 s (15 k-points, bands at 7 k-points) to 75 s (45 k-points, bands at 53 k-points) on 16 vCPUs, summing to 2.9 min.", "r²SCAN single point with band energies (40 atoms, 15 k-points, bands at 1 k-point): 26 s on 4 vCPUs (AMD EPYC).", "r²SCAN DFPT permittivity and Born charges with their ground state (40 atoms, 35 k-points, 192-point k-mesh for the field's response in a reduced basis): 16 min on 32 vCPUs (AMD EPYC).", "r²SCAN+SOC single point with band energies (40 atoms, 15 k-points, with a search for the band edges over many further k-points): 2.2 min on 16 vCPUs (Intel Xeon).", "Together these used 37 vCPU-hours."]}}